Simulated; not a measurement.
{"formula": "Rb3WF7", "space_group": "P4/mbm", "property": "refractive index and optical absorption", "method": {"name": "r²SCAN+U by independent particles, moved to HSE06's gap, without excitons, local fields, phonons or spin–orbit coupling", "program": "dft", "known_error": "We have no test on magnets, and in our tests on 54 other crystals with direct gaps over 1.2 eV, it missed the refractive index measured below the gap by 3% on average."}, "notes": ["In a magnet one shift for all transitions is crude, and those within an ion's own shell, which colour many such crystals, are missing. If p, d or f levels of W form a band edge, spin–orbit coupling mixes them, which can brighten a weak or forbidden transition, though not one that parity forbids, and can shrink the spread between polarisations.", "Spin–orbit coupling, which is left out, may change the gap and this spectrum.", "The onsets share the error of HSE06's gap. In our one test on a magnet of a 4d or 5d metal HSE06's gap was about 2 eV wider than the measured one, and in 44 magnetic insulators of 3d metals it missed by 0.7 eV on average.", "The remaining notes are on the crystal's structure and ground state.", "The gap in r²SCAN+U may be too narrow, but a U on Mo or W can also open a gap in a crystal that is really a metal.", "The magnetic orders were compared without spin–orbit coupling, which is strong on W, and can change which is lowest.", "r²SCAN+U can choose the wrong magnetic order, or give one to a crystal that really has none."], "caution": "Some of these results are doubtful; see the notes after them.", "values": {"refractive_index_at_long_wavelengths": 1.52, "electronic_permittivity": 2.31, "refractive_index_at_589_nm": 1.53, "refractive_index_at_589_nm_by_polarisation": {"across c": 1.53, "along c": 1.54}, "birefringence_at_long_wavelengths": 0.004, "birefringence_at_589_nm": 0.004, "abbe_number": null, "onset_of_direct_absorption_at_1_per_μm_eV": 5.87, "onset_above_band_gap_eV": 3.71, "onset_of_direct_absorption_at_10_per_μm_eV": 6.53, "direct_absorption_at_589_nm_per_μm": 0, "efficiency_of_an_ideal_solar_cell_0.5_μm_thick_by_direct_absorption_percent": 0.1}, "structure": {"cell": {"a": 8.046, "c": 6.24}, "sites": [["Rb", "2a", 0, 0, 0], ["Rb", "4h", 0.1898, 0.6898, 0.5], ["W", "2d", 0, 0.5, 0], ["F", "2b", 0, 0, 0.5], ["F", "4g", 0.1718, 0.6718, 0], ["F", "8k", 0.387, 0.887, 0.2421]], "relaxed_in": "r²SCAN+U (U = 3 eV on W)", "starting_structure": "a calculated one from the Alexandria database"}, "ground_state": {"method": "r²SCAN+U", "program": "dft", "energy_above_hull_meV_per_atom": 14, "magnetic_order": "ferromagnetic", "kind_of_order_is_decided_in_this_method": false}, "notes_on_the_results": {"notes": ["Every transition is moved down by 0.21 eV, which makes the least direct gap 2.16 eV, as in HSE06. That is also its band gap.", "The transition across r²SCAN+U's least direct gap, at Z, is forbidden or nearly so: its Kane energy 2|p|²/m is under 0.01 eV. No transition at that point up to 3.0 eV higher has a mean Kane energy of 1 eV.", "Direct absorption that is under 1 per μm, but can still matter in a thick piece, begins at the least direct gap of 2.16 eV.", "Some polarisation reaches 1 per μm at 4.00 eV, but from 4.06 to 4.95 eV none does, and only at 5.87 eV do they all. By axis, it is first reached at 5.87 eV across c and 4.00 eV along c. In between, the strongest absorption falls back to 0.00 per μm, at 4.16 eV.", "Up to 9 eV, the mean ε₂, smoothed by 0.1 eV, has peaks of 1.0 at 6.6 eV, 1.1 at 7.5 eV, 0.80 at 7.9 eV and 1.4 at 8.6 eV.", "The mean index rises by 0.0091 from 656 to 486 nm, for an Abbe number of 58.7, which doesn't count, since the crystal absorbs at or near those wavelengths.", "Sunlight (AM1.5G) offers 11.4 mA/cm² above the band gap of 2.16 eV, of which a film 500 nm thick on a mirror, with no reflection at its front, absorbs 0.1. With only the radiative loss of a perfect absorber with that gap, a film's efficiency would be 0.1%.", "A weaker band lies below the main absorption, and the onset at 1 per μm may be either's.", "The remaining notes are on the crystal's structure and ground state.", "The magnetic order is undecided, since the lowest states are too close to rank with confidence."]}, "run_times": {"this_property": ["HSE06 single point, 2 runs (22 atoms, 16 k-points, spin-polarised): 46 to 47 s each on 16 vCPUs (Intel Xeon).", "PBEsol+U single point, 2 runs (22 atoms, 8 k-points, spin-polarised): 15 to 19 s each on 4 vCPUs (Intel Xeon).", "PBEsol+U search for the lowest filling of the orbitals (22 atoms, 8 k-points, spin-polarised, light settings): 1.9 min on 4 vCPUs (Intel Xeon).", "r²SCAN+U single point with independent-particle optics (22 atoms, 96 k-points, 48-point k-mesh for the optics, 182 bands, k·p interpolation between the k-points, spin-polarised): 67 s on 16 vCPUs (Intel Xeon).", "r²SCAN+U single point with independent-particle optics (22 atoms, 96 k-points, 1 k-point for the optics, 45 empty bands, spin-polarised): 45 s on 16 vCPUs (Intel Xeon).", "Together these used 65 vCPU-minutes."]}}